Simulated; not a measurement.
{"formula": "TaCoAl", "space_group": "Cmcm", "property": "altermagnetism and spin splitting", "method": {"name": "r²SCAN", "program": "dft", "known_error": "Its classing of a given order agreed with a second analysis for all 137 antiferromagnets in our tests, so it is as sure as the calculated order and structure."}, "notes": ["The values leave out spin–orbit coupling.", "The remaining notes are on the crystal's structure and ground state.", "r²SCAN puts the magnetic metals Cr, Fe and Co too low in energy beside many of their compounds, so one that has been made can seem unstable, most of all where that element is among its competing phases.", "r²SCAN can give a metal moments that are too large, or that the real one lacks, and can choose the wrong order."], "structure": {"cell": {"a": 4.043, "b": 10.242, "c": 4.123}, "sites": [["Ta", "4c", 0, 0.0984, 0.25], ["Co", "4c", 0, 0.7538, 0.25], ["Al", "4c", 0, 0.3991, 0.25]], "relaxed_in": "r²SCAN", "starting_structure": "a calculated one from the Alexandria database"}, "values": {"is_altermagnet": false, "largest_spin_moment_within_a_sphere_μB": 1.13}, "ground_state": {"method": "r²SCAN", "program": "dft", "energy_above_hull_meV_per_atom": 125, "magnetic_order": "antiferromagnetic"}, "notes_on_the_results": {"notes": ["In the calculated order, spins are parallel out to 4.12 Å, and opposed in all of the Co–Co pairs at 5.45 Å and in all at 5.51 Å. The real crystal's pattern can be another.", "It isn't an altermagnet, since a translation takes one spin's atoms to the other's, which makes the two spins' bands the same at every k-point. None of the orders that were searched is one."]}}